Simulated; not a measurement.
{"formula": "Sc4Pd3", "space_group": "R-3m", "property": "plasma frequency and Fermi velocity", "method": {"name": "r²SCAN", "program": "The DFT code and BoltzTraP2 26.3.1", "known_error": "In our tests on 28 metals, its plasma frequencies missed the measured ones by 13% in the median and were mostly too high, most of all in the magnets Fe and FeSn, at 1.7 and 2.6 times the measured."}, "notes": ["BoltzTraP2 interpolated the bands from 144 irreducible k-points. The sums over the Fermi surface are at 300 K, without spin–orbit coupling. The plasma frequency is Drude's, unscreened. All electrons are taken to have one mean free path λ, which isn't calculated. Correlations that make electrons heavier are left out."], "values": {"plasma_frequency_eV": 3.74, "rms_fermi_velocity_1e5_m_per_s": 3.83, "resistivity_times_mean_free_path_1e-16_ohm_m2": 14.2, "lowest_plasma_frequency_eV": 3.58, "highest_plasma_frequency_eV": 3.81, "resistivity_times_mean_free_path_along_best_axis_1e-16_ohm_m2": 13.7, "resistivity_times_mean_free_path_along_worst_axis_1e-16_ohm_m2": 15.2}, "structure": {"cell": {"a": 4.615, "c": 22.46}, "sites": [["Sc", "6c", 0, 0, 0.127], ["Sc", "6c", 0, 0, 0.3779], ["Pd", "3a", 0, 0, 0], ["Pd", "6c", 0, 0, 0.2523]], "relaxed_in": "r²SCAN", "starting_structure": "a calculated one from the Alexandria database"}, "ground_state": {"method": "r²SCAN", "program": "dft", "energy_above_hull_meV_per_atom": 63, "magnetic_order": "none"}, "notes_on_the_results": {"notes": ["The plasma frequency is 3.81 eV in the ab plane and 3.58 along c, with a root mean square of 3.74. On their own k-mesh, these sums have 0.72 states per eV and atom at the Fermi level.", "The resistivity times λ is 13.7 × 10⁻¹⁶ Ω m² in the ab plane and 15.2 along c, with a harmonic mean of 14.2."]}, "run_times": {"this_property": ["r²SCAN single point with band energies, 2 runs (7 atoms, 392 k-points): 14 s (bands at 58 k-points) and 17 s (bands at 144 k-points) on 4 vCPUs (AMD EPYC).", "r²SCAN single point with band energies (7 atoms, 392 k-points, bands at 320 k-points): 12 s on 16 vCPUs (AMD EPYC).", "BoltzTraP2, band interpolation and Boltzmann transport, 2 runs (7 atoms): 3 s (4 bands, 58 irreducible k-points) and 3 s (5 bands, 144 irreducible k-points) on 4 vCPUs (AMD EPYC).", "Together these used 5.7 vCPU-minutes."]}}